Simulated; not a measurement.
{"formula": "Cs2NaC6N9", "space_group": "P6_3/m", "property": "spin–orbit splittings at the band edges", "method": {"name": "r²SCAN with spin–orbit coupling", "program": "dft", "known_error": "In our tests on 11 semiconductors with no atom heavier than tellurium, r²SCAN's split-off energies were typically 5% under the measured ones (in Carrier and Wei, arXiv:cond-mat/0403409), while its gaps are usually too narrow, and its spin splittings have had only one test against measurement (Sakano et al., arXiv:1205.3005)."}, "notes": ["The bands, and so the gap, were made self-consistent with spin–orbit coupling, with no atom moved.", "The crystal has an inversion, which with time reversal keeps every level twofold, so no band's spins are split.", "The remaining notes are on the crystal's structure and ground state.", "The gap in r²SCAN is typically 20 to 30% too narrow, by our tests."], "structure": {"cell": {"a": 7.01, "c": 14.721}, "sites": [["Cs", "4f", "1/3", "2/3", 0.0716], ["Na", "2b", 0, 0, 0], ["C", "12i", 0.1442, 0.3403, 0.6726], ["N", "6h", 0.357, 0.2907, 0.25], ["N", "12i", 0.13, 0.8025, 0.5984]], "relaxed_in": "r²SCAN", "starting_structure": "a calculated one from the Materials Project"}, "values": {"r²SCAN_gap_without_the_coupling_eV": 4.93, "r²SCAN_gap_with_the_coupling_eV": 4.93, "valence_top_at": "K", "conduction_bottom_at": "Γ", "valence_spin_splitting_meV": 0, "valence_spin_splitting_coefficient_α_eV_Å": 0, "conduction_spin_splitting_meV": 0, "conduction_spin_splitting_coefficient_α_eV_Å": 0}, "ground_state": {"method": "r²SCAN", "program": "dft", "energy_above_hull_meV_per_atom": 118, "magnetic_order": "none"}, "notes_on_the_results": {"notes": ["Without the coupling, neither edge is a threefold level that lies clear of the other bands, so no split-off energy is given."]}, "run_times": {"this_property": ["r²SCAN+SOC single point with band energies (36 atoms, 32 k-points, with a search for the band edges over many further k-points): 24 s on 16 vCPUs (AMD EPYC)."]}}